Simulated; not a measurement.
{"material": "amorphous SiO₂/largely crystalline HfO₂ with an oxide layer of 75% Be and 25% In", "family": "dipole layers between amorphous silica and largely crystalline hafnia", "design": {"dopant": "In", "codopant": "Be", "share": 75}, "added_cations_1e14_per_cm2": {"Be": 5.44, "In": 1.81}, "method": "Learned potentials made this structure. NEP89 quenched the two films, and PET-MAD relaxed them, and then, with every mass set to 25 u, melted the middle of the stack at 5000 K, held it at 3200 K for 4.5 ps, cooled it to 1400 K in 9 ps and then to 100 K, and relaxed it. r²SCAN at 500 eV (PAW, Γ point, dipole correction) then relaxed it for up to 12 steps, towards 0.12 eV/Å. Atoms tagged 0 stayed where the potentials put them, and those tagged 2 moved as one body. The undoped stacks' and crystalline oxides' values were calculated beforehand in the DFT code, with the same PAW files. A threshold shift is the vacuum step of a blank, which is the same stack with a layer of HfO₂, less this stack's.", "check_against_measurements": "This method missed its check: for six elements, differences between mean shifts were 0.32 V off, where 0.25 was allowed and predicting no change gives 0.44. That supports a large change's direction, and not its size. The other quantities are unchecked. No measured shift was compared for Be. No measured shift was compared for In.", "limits": "There is no silicon channel, gate metal or fixed charge, and the layer was put at the interface by hand. The potentials have no explicit long-range electrostatics. PET-MAD's energies favour large dipoles more than r²SCAN's do, so it probably exaggerates differences between layers. The slab's free faces can set its gap. The melt's height is fixed by an assumed volume for each oxide, which the added thickness mostly repeats.", "note": "This is one small glass. Its step scatters from glass to glass by 0.6 to 1.2 V, depending on the layer, so only the mean of many is a prediction. A state's shares are as the DFT code divides it among the atoms, and another division would give other shares.", "zero_of_the_shifts": "The blank only adds HfO₂ to HfO₂, which should shift nothing, yet its vacuum step lies 0.26 ± 0.05 V from that of the stack with no layer, for an unknown cause. So the zero of these shifts is unsure by about that much, and those from the blank were mostly more negative than the measured ones.", "threshold_shift_of_all_cells_V": {"mean": 0.143, "standard_error": 0.076, "cells": 128, "mean_from_the_stack_with_no_layer": 0.407}, "r2SCAN": {"vacuum_step_hafnia_less_silica_eV": -2.448, "slab_gap_eV": 4.054, "highest_filled_state_shares": {"O": 0.95, "Si": 0.03, "Hf": 0.01, "In": 0.01, "Be": 0.01}, "lowest_empty_state_shares": {"O": 0.4, "Si": 0.0, "Hf": 0.6, "In": 0.0, "Be": 0.0}, "threshold_shift_V": 0.671, "largest_force_left_eV_per_angstrom": 0.091, "dopants": {"Be": {"effective_coordination_number": 2.94, "oxygen_bond_angstrom": 1.544, "share_of_its_oxygens_on_Si": 0.41, "share_of_its_oxygens_on_Hf": 0.65}, "In": {"effective_coordination_number": 4.76, "oxygen_bond_angstrom": 2.111, "share_of_its_oxygens_on_Si": 0.67, "share_of_its_oxygens_on_Hf": 0.56}}, "Si_O_Si_bridges": 40, "oxygens_on_one_Si": 16, "O_O_bonds": 0}, "structure_from_the_learned_potentials": {"cell_angstrom": [10.5, 10.5, 29.0], "elements": "O O Si O Si Si Si O O O O Si O O O O O O O Si O Si O Si O Si Si O O Si O Si O O O O O Si O O Si O Si Si O O Si O O O O Si Si O O O Si O Si O O O O O O O O Si O Si Si O O O O O Hf O O Hf Hf Hf O O Hf O O O O O Hf O O Hf Hf Hf Hf O O O O O Hf O Hf O O O Hf O O O O O O O Hf Hf Hf Hf Hf O Hf Hf O O O O O O Hf O O Hf O O O Hf O O Hf O O O O O In O Be O O O O Be O O Be Be Be In Be", "tags": "10101110010010010110101010010010010000111011101000000100111001110110001011212111111121122221121212111121122121122222111111212111111121111221111111111111111111111", "positions_angstrom": [[3.597, 1.487, 10.399], [4.858, 1.587, 7.952], [5.014, 6.865, 9.816], [4.294, 5.002, 7.031], [0.491, 2.198, 13.132], [3.341, 2.148, 11.866], [3.928, 5.692, 14.817], [9.667, 4.363, 6.435], [8.791, 8.791, 8.578], [0.408, 8.321, 12.918], [9.619, 6.216, 8.098], [8.195, 3.984, 7.056], [4.177, 5.971, 10.835], [8.882, 0.385, 5.484], [7.023, 5.058, 6.7], [8.017, 2.619, 11.125], [2.601, 3.229, 6.219], [2.459, 8.538, 14.653], [7.57, 5.197, 10.873], [2.325, 1.642, 6.32], [3.556, 3.745, 11.93], [7.65, 1.052, 6.33], [1.115, 6.131, 14.322], [9.894, 7.629, 8.835], [5.492, 6.075, 15.056], [5.708, 5.776, 7.288], [1.197, 8.036, 6.559], [9.657, 6.116, 12.374], [0.794, 8.129, 8.156], [0.125, 5.529, 7.005], [6.004, 7.852, 10.608], [8.999, 10.402, 8.584], [2.305, 1.253, 7.923], [3.531, 6.138, 13.294], [0.942, 1.291, 5.577], [7.701, 0.554, 7.882], [5.988, 5.991, 8.875], [3.509, 1.893, 8.83], [8.378, 8.422, 11.81], [6.484, 7.574, 13.206], [3.208, 5.336, 11.928], [0.524, 9.231, 5.706], [6.74, 8.515, 11.885], [1.101, 7.767, 14.325], [4.51, 1.575, 12.898], [8.339, 3.732, 8.653], [0.209, 2.397, 16.213], [3.242, 3.494, 8.839], [4.696, 9.592, 7.396], [5.389, 7.23, 6.626], [7.774, 2.646, 6.277], [4.857, 0.524, 6.694], [4.173, 8.086, 7.303], [10.027, 4.24, 10.542], [3.883, 7.493, 8.797], [3.593, 0.827, 5.711], [8.42, 4.005, 10.249], [6.13, 9.953, 12.015], [0.198, 4.926, 11.846], [1.544, 5.079, 7.665], [6.196, 0.616, 5.796], [9.22, 0.422, 10.064], [0.227, 3.814, 13.012], [10.313, 7.525, 10.382], [0.556, 6.672, 5.938], [1.871, 1.778, 12.386], [1.654, 5.503, 11.496], [10.387, 0.167, 6.064], [2.803, 8.039, 6.443], [2.924, 4.26, 7.434], [9.824, 7.719, 11.894], [10.269, 0.291, 7.674], [5.034, 2.714, 20.207], [8.472, 0.933, 20.658], [6.1, 4.442, 21.692], [9.549, 1.304, 16.567], [1.826, 6.188, 22.669], [3.862, 4.086, 14.71], [10.039, 9.767, 18.687], [4.355, 6.153, 17.864], [6.784, 7.546, 15.351], [3.204, 0.873, 17.201], [0.705, 2.025, 14.728], [3.248, 7.862, 18.839], [9.511, 0.94, 22.447], [7.258, 0.755, 17.252], [4.942, 0.884, 18.369], [6.099, 0.942, 21.7], [8.297, 2.69, 22.794], [3.155, 7.94, 22.631], [6.988, 6.194, 21.074], [9.036, 9.847, 14.684], [3.134, 4.464, 18.877], [1.826, 9.686, 22.673], [4.044, 7.938, 20.785], [6.989, 2.691, 21.075], [1.583, 3.101, 19.045], [8.295, 6.184, 22.79], [7.739, 6.127, 19.212], [10.118, 2.48, 18.884], [6.461, 9.663, 15.439], [10.033, 3.849, 16.514], [9.512, 4.44, 22.434], [4.12, 9.706, 16.511], [5.964, 2.643, 17.544], [3.151, 0.938, 22.62], [0.074, 2.682, 21.731], [8.524, 7.978, 20.728], [6.989, 9.692, 21.078], [8.532, 4.327, 20.716], [2.428, 6.203, 20.79], [8.294, 9.686, 22.8], [0.073, 6.187, 21.734], [0.073, 9.686, 21.742], [6.098, 7.942, 21.701], [0.786, 4.435, 23.507], [4.06, 4.438, 20.772], [4.056, 0.938, 20.656], [7.846, 0.696, 15.234], [9.099, 4.429, 18.696], [5.34, 2.873, 14.44], [1.833, 9.771, 17.075], [9.511, 7.94, 22.443], [8.932, 7.788, 18.64], [3.153, 4.442, 22.619], [4.999, 6.194, 20.086], [5.742, 7.6, 17.255], [2.502, 9.549, 20.764], [9.742, 1.408, 12.57], [6.621, 3.854, 13.168], [5.939, 9.658, 17.465], [4.979, 9.666, 20.297], [0.785, 0.94, 23.516], [8.868, 0.885, 18.579], [6.925, 1.432, 13.49], [7.357, 9.487, 19.063], [0.471, 4.781, 19.466], [1.825, 2.687, 22.667], [0.784, 7.934, 23.514], [1.632, 2.349, 17.074], [1.525, 9.156, 18.952], [5.513, 4.546, 17.681], [7.522, 2.803, 18.929], [2.575, 2.806, 20.817], [2.479, 0.999, 19.124], [6.888, 2.798, 15.768], [10.094, 5.782, 15.635], [0.105, 7.967, 15.634], [9.386, 8.83, 15.721], [0.456, 7.494, 19.326], [3.248, 6.194, 16.22], [8.23, 6.256, 14.777], [4.484, 2.0, 16.131], [5.783, 0.644, 12.741], [9.501, 6.084, 17.599], [8.273, 8.341, 16.758], [2.8, 9.042, 16.012], [9.067, 1.349, 11.196], [0.945, 6.177, 20.045], [7.452, 5.694, 12.866], [7.349, 2.662, 12.53]]}, "structure_after_r2SCAN": {"cell_angstrom": [10.5, 10.5, 29.0], "elements": "O O Si O Si Si Si O O O O Si O O O O O O O Si O Si O Si O Si Si O O Si O Si O O O O O Si O O Si O Si Si O O Si O O O O Si Si O O O Si O Si O O O O O O O O Si O Si Si O O O O O Hf O O Hf Hf Hf O O Hf O O O O O Hf O O Hf Hf Hf Hf O O O O O Hf O Hf O O O Hf O O O O O O O Hf Hf Hf Hf Hf O Hf Hf O O O O O O Hf O O Hf O O O Hf O O Hf O O O O O In O Be O O O O Be O O Be Be Be In Be", "tags": "10101110010010010110101010010010010000111011101000000100111001110110001011212111111121122221121212111121122121122222111111212111111121111221111111111111111111111", "positions_angstrom": [[3.542, 1.435, 10.386], [4.858, 1.587, 7.952], [4.954, 6.792, 9.816], [4.294, 5.002, 7.031], [0.384, 2.085, 13.136], [3.245, 2.054, 11.857], [3.781, 5.504, 14.807], [9.667, 4.363, 6.435], [8.791, 8.791, 8.578], [0.302, 8.178, 12.948], [9.619, 6.216, 8.098], [8.195, 3.984, 7.056], [4.072, 5.873, 10.783], [8.882, 0.385, 5.484], [7.023, 5.058, 6.7], [7.912, 2.516, 11.131], [2.601, 3.229, 6.219], [2.344, 8.322, 14.654], [7.473, 5.082, 10.877], [2.325, 1.642, 6.32], [3.492, 3.642, 11.923], [7.65, 1.052, 6.33], [0.994, 5.937, 14.302], [9.894, 7.629, 8.835], [5.35, 5.859, 15.076], [5.708, 5.776, 7.288], [1.197, 8.036, 6.559], [9.562, 6.009, 12.353], [0.794, 8.129, 8.156], [0.125, 5.529, 7.005], [5.919, 7.732, 10.674], [8.999, 10.402, 8.584], [2.305, 1.253, 7.923], [3.449, 5.987, 13.284], [0.942, 1.291, 5.577], [7.701, 0.554, 7.882], [5.988, 5.991, 8.875], [3.509, 1.893, 8.83], [8.284, 8.309, 11.834], [6.408, 7.422, 13.249], [3.129, 5.226, 11.89], [0.524, 9.231, 5.706], [6.65, 8.386, 11.939], [0.977, 7.571, 14.331], [4.383, 1.444, 12.899], [8.339, 3.732, 8.653], [0.064, 2.152, 16.208], [3.242, 3.494, 8.839], [4.696, 9.592, 7.396], [5.389, 7.23, 6.626], [7.774, 2.646, 6.277], [4.857, 0.524, 6.694], [4.173, 8.086, 7.303], [9.943, 4.099, 10.593], [3.883, 7.493, 8.797], [3.593, 0.827, 5.711], [8.346, 3.903, 10.257], [6.022, 9.812, 12.07], [0.112, 4.808, 11.881], [1.544, 5.079, 7.665], [6.196, 0.616, 5.796], [9.222, 0.402, 10.068], [0.112, 3.7, 13.058], [10.267, 7.492, 10.392], [0.556, 6.672, 5.938], [1.762, 1.699, 12.363], [1.563, 5.374, 11.503], [10.387, 0.167, 6.064], [2.803, 8.039, 6.443], [2.924, 4.26, 7.434], [9.733, 7.614, 11.891], [10.269, 0.291, 7.674], [4.859, 2.416, 20.223], [8.31, 0.644, 20.647], [5.929, 4.141, 21.682], [9.404, 1.052, 16.539], [1.654, 5.887, 22.659], [3.7, 3.898, 14.716], [9.897, 9.502, 18.68], [4.215, 5.906, 17.85], [6.662, 7.312, 15.36], [3.07, 0.618, 17.184], [0.593, 1.847, 14.724], [3.087, 7.576, 18.836], [9.339, 0.639, 22.436], [7.108, 0.501, 17.236], [4.784, 0.635, 18.366], [5.927, 0.64, 21.689], [8.125, 2.388, 22.783], [2.984, 7.639, 22.62], [6.817, 5.893, 21.064], [8.858, 9.578, 14.674], [2.965, 4.155, 18.869], [1.654, 9.384, 22.662], [3.876, 7.643, 20.783], [6.818, 2.39, 21.064], [1.416, 2.813, 19.047], [8.123, 5.883, 22.779], [7.587, 5.844, 19.214], [9.951, 2.196, 18.88], [6.313, 9.421, 15.45], [9.894, 3.602, 16.536], [9.341, 4.139, 22.424], [3.984, 9.448, 16.52], [5.806, 2.387, 17.534], [2.98, 0.637, 22.61], [-0.097, 2.381, 21.72], [8.348, 7.694, 20.72], [6.818, 9.391, 21.067], [8.36, 4.034, 20.708], [2.265, 5.904, 20.782], [8.123, 9.385, 22.789], [-0.098, 5.886, 21.723], [-0.099, 9.385, 21.732], [5.927, 7.641, 21.69], [0.614, 4.134, 23.496], [3.887, 4.14, 20.76], [3.887, 0.639, 20.652], [7.696, 0.45, 15.211], [8.946, 4.158, 18.681], [5.212, 2.726, 14.445], [1.693, 9.506, 17.072], [9.34, 7.639, 22.432], [8.792, 7.513, 18.637], [2.982, 4.141, 22.608], [4.834, 5.9, 20.084], [5.613, 7.352, 17.291], [2.338, 9.256, 20.765], [9.62, 1.298, 12.6], [6.494, 3.713, 13.182], [5.787, 9.407, 17.469], [4.815, 9.368, 20.272], [0.614, 0.639, 23.506], [8.704, 0.607, 18.56], [6.804, 1.288, 13.491], [7.211, 9.238, 19.064], [0.303, 4.501, 19.465], [1.653, 2.386, 22.657], [0.613, 7.633, 23.504], [1.469, 2.062, 17.085], [1.379, 8.893, 18.939], [5.348, 4.285, 17.685], [7.35, 2.517, 18.933], [2.4, 2.502, 20.814], [2.328, 0.697, 19.116], [6.749, 2.587, 15.79], [9.984, 5.544, 15.629], [-0.027, 7.739, 15.642], [9.249, 8.591, 15.731], [0.3, 7.218, 19.334], [3.099, 5.995, 16.219], [8.11, 6.02, 14.798], [4.335, 1.768, 16.108], [5.653, 0.524, 12.738], [9.345, 5.822, 17.595], [8.146, 8.11, 16.771], [2.665, 8.793, 16.021], [8.979, 1.282, 11.209], [0.796, 5.894, 20.026], [7.363, 5.541, 12.858], [7.226, 2.532, 12.536]]}, "run_times": ["melt and quench of 2 cells with the learned potential PET-MAD, 64 runs (161 atoms): 4,097 to 6,039 s each on 4 vCPUs (AMD EPYC).", "r²SCAN relaxation, 128 runs (161 atoms): 120 to 942 s each on 16 vCPUs (AMD EPYC, Intel Xeon).", "HSE06 single point, 4 runs (161 atoms): 430 to 622 s each on 16 vCPUs (AMD EPYC)."]}